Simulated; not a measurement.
{"series": "The ions of YX3, in the gas", "what_changes": "the ligand X", "about": "These values are gathered from the members' own records, and the series may have further members that aren't given here. A pair of members is compared in the methods that have both. The methods disagree on it if two put it in opposite orders, each by more than any stated margin, and it's otherwise too close to tell if one is within that margin. Signs are counted likewise. A percentage is null where the mean size is within the margin. Agreement between methods doesn't show that they're right.", "quantities": [{"quantity": "the vertical ionisation energy, in eV", "methods_and_checks": ["Single points in PySCF, in a triple-zeta basis with diffuse functions (quadruple zeta for CCSD(T)), on ωB97X-D3(BJ) structures, with a shared spin–orbit shift and, unless the value is vertical, zero-point energy. A member may never have been made. The check that follows covers only the members that are marked as within it. On 24 measured vertical ionisation energies of transition metals' compounds (d⁰ and d¹⁰ halides and oxides, metallocenes and two carbonyls), ωB97M-V is off by a mean of 0.22 eV (2.3%), which passes the limit of 5% that was set beforehand, as do its trends."], "members": [{"member": "YCp3 (X = Cp)", "ωB97M-V": 7.3, "PBE0-D3(BJ)": 6.92, "r²SCAN-D4": 6.78, "B2GP-PLYP-D3(BJ)": 7.02}, {"member": "Y(MeCp)3 (X = MeCp, methylcyclopentadienyl)", "ωB97M-V": 7.1, "PBE0-D3(BJ)": 6.72, "r²SCAN-D4": 6.57, "B2GP-PLYP-D3(BJ)": 6.82}, {"member": "Y(EtCp)3 (X = EtCp, ethylcyclopentadienyl)", "ωB97M-V": 7.05, "PBE0-D3(BJ)": 6.66, "r²SCAN-D4": 6.51, "B2GP-PLYP-D3(BJ)": 6.76}, {"member": "Y(allyl)3 (X = allyl, allyl)", "ωB97M-V": 7.55, "PBE0-D3(BJ)": 7.11, "r²SCAN-D4": 6.93, "B2GP-PLYP-D3(BJ)": 7.29}, {"member": "YH3 (X = H)", "ωB97M-V": 9.6, "PBE0-D3(BJ)": 9.22, "r²SCAN-D4": 9.03, "B2GP-PLYP-D3(BJ)": 9.44, "CCSD(T)": 9.58}, {"member": "YMe3 (X = Me)", "ωB97M-V": 8.58, "PBE0-D3(BJ)": 8.18, "r²SCAN-D4": 7.94, "B2GP-PLYP-D3(BJ)": 8.38, "CCSD(T)": 8.57}, {"member": "Y(vinyl)3 (X = vinyl, vinyl)", "note": "Y(vinyl)3 has 3 further Y–C contacts at a bonding distance (2.63, 2.64 Å) and 3 further Y–H contacts at a bonding distance (2.33, 2.35 Å).", "ωB97M-V": 8.87, "PBE0-D3(BJ)": 8.4, "r²SCAN-D4": 8.09, "B2GP-PLYP-D3(BJ)": 8.62, "CCSD(T)": 8.8}, {"member": "Y(SiH3)3 (X = SiH3, silyl)", "ωB97M-V": 8.53, "PBE0-D3(BJ)": 8.18, "r²SCAN-D4": 8.0, "B2GP-PLYP-D3(BJ)": 8.35, "CCSD(T)": 8.58}, {"member": "YF3 (X = F)", "ωB97M-V": 13.46, "PBE0-D3(BJ)": 12.85, "r²SCAN-D4": 12.29, "B2GP-PLYP-D3(BJ)": 13.4, "CCSD(T)": 13.8}, {"member": "YCl3 (X = Cl)", "ωB97M-V": 11.57, "PBE0-D3(BJ)": 10.98, "r²SCAN-D4": 10.68, "B2GP-PLYP-D3(BJ)": 11.35, "CCSD(T)": 11.66}, {"member": "YBr3 (X = Br)", "ωB97M-V": 10.7, "PBE0-D3(BJ)": 10.15, "r²SCAN-D4": 9.91, "B2GP-PLYP-D3(BJ)": 10.47, "CCSD(T)": 10.74}, {"member": "YI3 (X = I)", "ωB97M-V": 9.64, "PBE0-D3(BJ)": 9.14, "r²SCAN-D4": 8.96, "B2GP-PLYP-D3(BJ)": 9.38, "CCSD(T)": 9.58}, {"member": "Y(NCO)3 (X = NCO, isocyanato)", "ωB97M-V": 10.78, "PBE0-D3(BJ)": 10.08, "r²SCAN-D4": 9.63, "B2GP-PLYP-D3(BJ)": 10.45, "CCSD(T)": 10.79}, {"member": "Y(NH2)3 (X = NH2, amido)", "ωB97M-V": 8.73, "PBE0-D3(BJ)": 8.08, "r²SCAN-D4": 7.74, "B2GP-PLYP-D3(BJ)": 8.48, "CCSD(T)": 8.75}, {"member": "Y(NHMe)3 (X = NHMe, methylamido)", "ωB97M-V": 7.9, "PBE0-D3(BJ)": 7.27, "r²SCAN-D4": 6.91, "B2GP-PLYP-D3(BJ)": 7.89, "CCSD(T)": 7.92}, {"member": "Y(NMe2)3 (X = NMe2, dimethylamido)", "ωB97M-V": 7.43, "PBE0-D3(BJ)": 6.82, "r²SCAN-D4": 6.48, "B2GP-PLYP-D3(BJ)": 7.41}, {"member": "Y(OH)3 (X = OH, hydroxo)", "ωB97M-V": 10.56, "PBE0-D3(BJ)": 9.93, "r²SCAN-D4": 9.5, "B2GP-PLYP-D3(BJ)": 10.36, "CCSD(T)": 10.7}, {"member": "Y(OMe)3 (X = OMe, methoxo)", "ωB97M-V": 9.42, "PBE0-D3(BJ)": 8.72, "r²SCAN-D4": 8.25, "B2GP-PLYP-D3(BJ)": 9.09, "CCSD(T)": 9.5}, {"member": "Y(OEt)3 (X = OEt, ethoxo)", "ωB97M-V": 9.27, "PBE0-D3(BJ)": 8.57, "r²SCAN-D4": 8.1, "B2GP-PLYP-D3(BJ)": 9.39}, {"member": "Y(SH)3 (X = SH, sulfanyl)", "ωB97M-V": 9.83, "PBE0-D3(BJ)": 9.22, "r²SCAN-D4": 8.96, "B2GP-PLYP-D3(BJ)": 9.54, "CCSD(T)": 9.84}, {"member": "Y(SMe)3 (X = SMe, methanethiolato)", "ωB97M-V": 8.87, "PBE0-D3(BJ)": 8.29, "r²SCAN-D4": 8.01, "B2GP-PLYP-D3(BJ)": 8.81, "CCSD(T)": 8.85}, {"member": "Y(OAc)3 (X = OAc, acetato)", "note": "In B2GP-PLYP-D3(BJ), Y(OAc)3⁺ at the neutral's structure slid away from the electronic state that it started in.", "ωB97M-V": 10.72, "PBE0-D3(BJ)": 9.96, "r²SCAN-D4": 9.33, "B2GP-PLYP-D3(BJ)": 11.04}, {"member": "Y(iPr-fmd)3 (X = iPr-fmd, N,N'-diisopropylformamidinato)", "ωB97M-V": 7.21, "PBE0-D3(BJ)": 6.84, "r²SCAN-D4": 6.54, "B2GP-PLYP-D3(BJ)": 7.28}], "agreement": {"margin": 0.05, "all methods": {"on_each_member's_sign": {"agree": 23, "disagree": 0}, "on_each_pair's_order": {"agree": 224, "disagree": 14, "too_close_to_tell": 15}}, "PBE0-D3(BJ) against ωB97M-V": {"on_each_member's_sign": {"agree": 23, "disagree": 0}, "on_each_pair's_order": {"agree": 241, "disagree": 4, "too_close_to_tell": 8}, "mean_difference": -0.538, "mean_absolute_difference_as_percent_of_the_mean_size": 5.9, "mean_absolute_difference_in_changes_between_members_as_percent_of_their_mean_size": 8.1}, "r²SCAN-D4 against ωB97M-V": {"on_each_member's_sign": {"agree": 23, "disagree": 0}, "on_each_pair's_order": {"agree": 233, "disagree": 8, "too_close_to_tell": 12}, "mean_difference": -0.849, "mean_absolute_difference_as_percent_of_the_mean_size": 9.3, "mean_absolute_difference_in_changes_between_members_as_percent_of_their_mean_size": 16.0}, "B2GP-PLYP-D3(BJ) against ωB97M-V": {"on_each_member's_sign": {"agree": 23, "disagree": 0}, "on_each_pair's_order": {"agree": 240, "disagree": 4, "too_close_to_tell": 9}, "mean_difference": -0.159, "mean_absolute_difference_as_percent_of_the_mean_size": 2.2, "mean_absolute_difference_in_changes_between_members_as_percent_of_their_mean_size": 9.4}, "CCSD(T) against ωB97M-V": {"on_each_member's_sign": {"agree": 15, "disagree": 0}, "on_each_pair's_order": {"agree": 99, "disagree": 0, "too_close_to_tell": 6}, "mean_difference": 0.0413, "mean_absolute_difference_as_percent_of_the_mean_size": 0.7, "mean_absolute_difference_in_changes_between_members_as_percent_of_their_mean_size": 6.3}}}, {"quantity": "the adiabatic ionisation energy, in eV", "methods_and_checks": ["Single points in PySCF, in a triple-zeta basis with diffuse functions (quadruple zeta for CCSD(T)), on ωB97X-D3(BJ) structures, with a shared spin–orbit shift and, unless the value is vertical, zero-point energy. A member may never have been made. Each ion has the lowest form that any start reached. Other isomers weren't searched for, and may lie lower. The check that follows covers only the members that are marked as within it. On 23 measured adiabatic ionisation energies of transition metals' compounds (small oxides, carbonyls, Cp compounds and three monofluorides), ωB97M-V is off by a mean of 0.22 eV (2.9%), which passes the limit of 5% that was set beforehand, as do its trends."], "members": [{"member": "YCp3 (X = Cp)", "ωB97M-V": 7.17, "PBE0-D3(BJ)": 6.82, "r²SCAN-D4": 6.69, "B2GP-PLYP-D3(BJ)": 6.92}, {"member": "Y(MeCp)3 (X = MeCp, methylcyclopentadienyl)", "ωB97M-V": 6.94, "PBE0-D3(BJ)": 6.66, "r²SCAN-D4": 6.51, "B2GP-PLYP-D3(BJ)": 6.82}, {"member": "Y(EtCp)3 (X = EtCp, ethylcyclopentadienyl)", "ωB97M-V": 6.84, "PBE0-D3(BJ)": 6.57, "r²SCAN-D4": 6.44, "B2GP-PLYP-D3(BJ)": 6.73}, {"member": "Y(allyl)3 (X = allyl, allyl)", "ωB97M-V": 7.09, "PBE0-D3(BJ)": 6.96, "r²SCAN-D4": 6.89, "B2GP-PLYP-D3(BJ)": 7.09}, {"member": "YH3 (X = H)", "note": "YH3⁺ has 1 new H–H contact at a bonding distance (0.78 Å). So this value isn't comparable with an intact ion's.", "ωB97M-V": 7.47, "PBE0-D3(BJ)": 7.31, "r²SCAN-D4": 7.27, "B2GP-PLYP-D3(BJ)": 7.4, "CCSD(T)": 7.56}, {"member": "YMe3 (X = Me)", "ωB97M-V": 7.84, "PBE0-D3(BJ)": 7.67, "r²SCAN-D4": 7.53, "B2GP-PLYP-D3(BJ)": 7.72, "CCSD(T)": 7.83}, {"member": "Y(vinyl)3 (X = vinyl, vinyl)", "note": "Y(vinyl)3 has 3 further Y–C contacts at a bonding distance (2.63, 2.64 Å) and 3 further Y–H contacts at a bonding distance (2.33, 2.35 Å). Y(vinyl)3⁺ has 1 new C–C contact at a bonding distance (1.43 Å). So this value isn't comparable with an intact ion's.", "ωB97M-V": 5.2, "PBE0-D3(BJ)": 4.82, "r²SCAN-D4": 4.87, "B2GP-PLYP-D3(BJ)": 5.12, "CCSD(T)": 5.28}, {"member": "Y(SiH3)3 (X = SiH3, silyl)", "note": "Y(SiH3)3⁺ has 2 new Y–H contacts at a bonding distance (2.11, 2.13 Å) and 1 new Si–Si contact at a bonding distance (2.31 Å). So this value isn't comparable with an intact ion's.", "ωB97M-V": 6.46, "PBE0-D3(BJ)": 6.29, "r²SCAN-D4": 6.24, "B2GP-PLYP-D3(BJ)": 6.43, "CCSD(T)": 6.62}, {"member": "YF3 (X = F)", "note": "It's within the check.", "ωB97M-V": 12.32, "PBE0-D3(BJ)": 12.15, "r²SCAN-D4": 11.91, "B2GP-PLYP-D3(BJ)": 12.53, "CCSD(T)": 12.63}, {"member": "YCl3 (X = Cl)", "ωB97M-V": 10.6, "PBE0-D3(BJ)": 10.4, "r²SCAN-D4": 10.32, "B2GP-PLYP-D3(BJ)": 10.6, "CCSD(T)": 10.72}, {"member": "YBr3 (X = Br)", "ωB97M-V": 9.88, "PBE0-D3(BJ)": 9.69, "r²SCAN-D4": 9.66, "B2GP-PLYP-D3(BJ)": 9.87, "CCSD(T)": 10.0}, {"member": "YI3 (X = I)", "ωB97M-V": 9.05, "PBE0-D3(BJ)": 8.86, "r²SCAN-D4": 8.85, "B2GP-PLYP-D3(BJ)": 8.97, "CCSD(T)": 9.11}, {"member": "Y(NCO)3 (X = NCO, isocyanato)", "ωB97M-V": 10.14, "PBE0-D3(BJ)": 9.9, "r²SCAN-D4": 9.67, "B2GP-PLYP-D3(BJ)": 10.15, "CCSD(T)": 10.24}, {"member": "Y(NH2)3 (X = NH2, amido)", "ωB97M-V": 8.08, "PBE0-D3(BJ)": 7.8, "r²SCAN-D4": 7.63, "B2GP-PLYP-D3(BJ)": 8.05, "CCSD(T)": 8.16}, {"member": "Y(NHMe)3 (X = NHMe, methylamido)", "ωB97M-V": 7.31, "PBE0-D3(BJ)": 7.15, "r²SCAN-D4": 6.98, "B2GP-PLYP-D3(BJ)": 7.3, "CCSD(T)": 7.4}, {"member": "Y(NMe2)3 (X = NMe2, dimethylamido)", "ωB97M-V": 6.86, "PBE0-D3(BJ)": 6.66, "r²SCAN-D4": 6.51, "B2GP-PLYP-D3(BJ)": 6.83}, {"member": "Y(OH)3 (X = OH, hydroxo)", "ωB97M-V": 9.7, "PBE0-D3(BJ)": 9.45, "r²SCAN-D4": 9.26, "B2GP-PLYP-D3(BJ)": 9.78, "CCSD(T)": 9.9}, {"member": "Y(OMe)3 (X = OMe, methoxo)", "note": "In r²SCAN-D4 the adiabatic ionisation energy is above the vertical one, by up to 0.13 eV in electronic energy, which a method's own lowest structures and states couldn't give. These are single points on ωB97X-D3(BJ)'s, so at least one of the two values is poor there.", "ωB97M-V": 8.71, "PBE0-D3(BJ)": 8.52, "r²SCAN-D4": 8.32, "B2GP-PLYP-D3(BJ)": 8.77, "CCSD(T)": 8.86}, {"member": "Y(OEt)3 (X = OEt, ethoxo)", "ωB97M-V": 8.5, "PBE0-D3(BJ)": 8.29, "r²SCAN-D4": 8.1, "B2GP-PLYP-D3(BJ)": 8.59}, {"member": "Y(SH)3 (X = SH, sulfanyl)", "ωB97M-V": 8.81, "PBE0-D3(BJ)": 8.57, "r²SCAN-D4": 8.52, "B2GP-PLYP-D3(BJ)": 8.74, "CCSD(T)": 8.9}, {"member": "Y(SMe)3 (X = SMe, methanethiolato)", "ωB97M-V": 8.01, "PBE0-D3(BJ)": 7.81, "r²SCAN-D4": 7.74, "B2GP-PLYP-D3(BJ)": 7.94, "CCSD(T)": 8.1}, {"member": "Y(OAc)3 (X = OAc, acetato)", "note": "In r²SCAN-D4 the adiabatic ionisation energy is above the vertical one, by up to 0.14 eV in electronic energy, which a method's own lowest structures and states couldn't give. These are single points on ωB97X-D3(BJ)'s, so at least one of the two values is poor there.", "ωB97M-V": 9.82, "PBE0-D3(BJ)": 9.61, "r²SCAN-D4": 9.43, "B2GP-PLYP-D3(BJ)": 9.85}, {"member": "Y(iPr-fmd)3 (X = iPr-fmd, N,N'-diisopropylformamidinato)", "ωB97M-V": 6.81, "PBE0-D3(BJ)": 6.66, "r²SCAN-D4": 6.57, "B2GP-PLYP-D3(BJ)": 6.89}], "agreement": {"margin": 0.05, "all methods": {"on_each_member's_sign": {"agree": 23, "disagree": 0}, "on_each_pair's_order": {"agree": 242, "disagree": 3, "too_close_to_tell": 8}}, "PBE0-D3(BJ) against ωB97M-V": {"on_each_member's_sign": {"agree": 23, "disagree": 0}, "on_each_pair's_order": {"agree": 245, "disagree": 1, "too_close_to_tell": 7}, "mean_difference": -0.217, "mean_absolute_difference_as_percent_of_the_mean_size": 2.6, "mean_absolute_difference_in_changes_between_members_as_percent_of_their_mean_size": 3.7}, "r²SCAN-D4 against ωB97M-V": {"on_each_member's_sign": {"agree": 23, "disagree": 0}, "on_each_pair's_order": {"agree": 245, "disagree": 3, "too_close_to_tell": 5}, "mean_difference": -0.335, "mean_absolute_difference_as_percent_of_the_mean_size": 4.1, "mean_absolute_difference_in_changes_between_members_as_percent_of_their_mean_size": 5.9}, "B2GP-PLYP-D3(BJ) against ωB97M-V": {"on_each_member's_sign": {"agree": 23, "disagree": 0}, "on_each_pair's_order": {"agree": 244, "disagree": 2, "too_close_to_tell": 7}, "mean_difference": -0.0226, "mean_absolute_difference_as_percent_of_the_mean_size": 0.9, "mean_absolute_difference_in_changes_between_members_as_percent_of_their_mean_size": 5.6}, "CCSD(T) against ωB97M-V": {"on_each_member's_sign": {"agree": 15, "disagree": 0}, "on_each_pair's_order": {"agree": 104, "disagree": 0, "too_close_to_tell": 1}, "mean_difference": 0.115, "mean_absolute_difference_as_percent_of_the_mean_size": 1.4, "mean_absolute_difference_in_changes_between_members_as_percent_of_their_mean_size": 3.7}}}, {"quantity": "the adiabatic electron affinity, in eV", "methods_and_checks": ["Single points in PySCF, in a triple-zeta basis with diffuse functions (quadruple zeta for CCSD(T)), on ωB97X-D3(BJ) structures, with a shared spin–orbit shift and, unless the value is vertical, zero-point energy. A member may never have been made. Each ion has the lowest form that any start reached. Other isomers weren't searched for, and may lie lower. The check that follows covers only the members that are marked as within it. On 36 measured adiabatic electron affinities of transition metals' compounds (mostly oxides and carbonyls, with only two halides), ωB97M-V is off by a mean of 0.20 eV (9.8%), which passes the limit of 12% that was set beforehand, as do its trends."], "members": [{"member": "YCp3 (X = Cp)", "note": "YCp3⁻ holds its electron so weakly that more diffuse functions might bind it markedly more.", "ωB97M-V": 0.25, "PBE0-D3(BJ)": 0.35, "r²SCAN-D4": 0.48, "B2GP-PLYP-D3(BJ)": 0.32}, {"member": "Y(MeCp)3 (X = MeCp, methylcyclopentadienyl)", "note": "Y(MeCp)3⁻ holds its electron so weakly that more diffuse functions might bind it markedly more.", "ωB97M-V": 0.19, "PBE0-D3(BJ)": 0.28, "r²SCAN-D4": 0.42, "B2GP-PLYP-D3(BJ)": 0.25}, {"member": "Y(EtCp)3 (X = EtCp, ethylcyclopentadienyl)", "note": "Y(EtCp)3⁻ holds its electron so weakly that more diffuse functions might bind it markedly more.", "ωB97M-V": 0.21, "PBE0-D3(BJ)": 0.31, "r²SCAN-D4": 0.44, "B2GP-PLYP-D3(BJ)": 0.24}, {"member": "Y(allyl)3 (X = allyl, allyl)", "ωB97M-V": 0.26, "PBE0-D3(BJ)": 0.42, "r²SCAN-D4": 0.47, "B2GP-PLYP-D3(BJ)": 0.32}, {"member": "YH3 (X = H)", "ωB97M-V": 0.72, "PBE0-D3(BJ)": 0.9, "r²SCAN-D4": 0.97, "B2GP-PLYP-D3(BJ)": 0.84, "CCSD(T)": 0.89}, {"member": "YMe3 (X = Me)", "ωB97M-V": 0.64, "PBE0-D3(BJ)": 0.79, "r²SCAN-D4": 0.82, "B2GP-PLYP-D3(BJ)": 0.79, "CCSD(T)": 0.86}, {"member": "Y(vinyl)3 (X = vinyl, vinyl)", "note": "Y(vinyl)3 has 3 further Y–C contacts at a bonding distance (2.63, 2.64 Å) and 3 further Y–H contacts at a bonding distance (2.33, 2.35 Å).", "ωB97M-V": 0.2, "PBE0-D3(BJ)": 0.4, "r²SCAN-D4": 0.39, "B2GP-PLYP-D3(BJ)": 0.36, "CCSD(T)": 0.41}, {"member": "Y(SiH3)3 (X = SiH3, silyl)", "ωB97M-V": 1.73, "PBE0-D3(BJ)": 1.79, "r²SCAN-D4": 1.85, "B2GP-PLYP-D3(BJ)": 1.73, "CCSD(T)": 1.81}, {"member": "YF3 (X = F)", "ωB97M-V": 0.9, "PBE0-D3(BJ)": 1.06, "r²SCAN-D4": 1.06, "B2GP-PLYP-D3(BJ)": 1.04, "CCSD(T)": 1.06}, {"member": "YCl3 (X = Cl)", "ωB97M-V": 1.45, "PBE0-D3(BJ)": 1.54, "r²SCAN-D4": 1.59, "B2GP-PLYP-D3(BJ)": 1.52, "CCSD(T)": 1.55}, {"member": "YBr3 (X = Br)", "ωB97M-V": 1.61, "PBE0-D3(BJ)": 1.68, "r²SCAN-D4": 1.73, "B2GP-PLYP-D3(BJ)": 1.65, "CCSD(T)": 1.7}, {"member": "YI3 (X = I)", "ωB97M-V": 1.86, "PBE0-D3(BJ)": 1.88, "r²SCAN-D4": 1.95, "B2GP-PLYP-D3(BJ)": 1.81, "CCSD(T)": 1.87}, {"member": "Y(NCO)3 (X = NCO, isocyanato)", "ωB97M-V": 1.58, "PBE0-D3(BJ)": 1.68, "r²SCAN-D4": 1.7, "B2GP-PLYP-D3(BJ)": 1.68, "CCSD(T)": 1.74}, {"member": "Y(NH2)3 (X = NH2, amido)", "ωB97M-V": 0.12, "PBE0-D3(BJ)": 0.27, "r²SCAN-D4": 0.3, "B2GP-PLYP-D3(BJ)": 0.24, "CCSD(T)": 0.32}, {"member": "Y(NHMe)3 (X = NHMe, methylamido)", "ωB97M-V": 0.16, "PBE0-D3(BJ)": 0.32, "r²SCAN-D4": 0.36, "B2GP-PLYP-D3(BJ)": 0.26, "CCSD(T)": 0.35}, {"member": "Y(NMe2)3 (X = NMe2, dimethylamido)", "ωB97M-V": 0.34, "PBE0-D3(BJ)": 0.52, "r²SCAN-D4": 0.57, "B2GP-PLYP-D3(BJ)": 0.45}, {"member": "Y(OH)3 (X = OH, hydroxo)", "note": "Y(OH)3⁻ keeps 1 imaginary mode, of up to 72i cm⁻¹, which pushing the atoms that way didn't remove.", "ωB97M-V": 0.21, "PBE0-D3(BJ)": 0.39, "r²SCAN-D4": 0.41, "B2GP-PLYP-D3(BJ)": 0.34, "CCSD(T)": 0.38}, {"member": "Y(OMe)3 (X = OMe, methoxo)", "ωB97M-V": 0.32, "PBE0-D3(BJ)": 0.51, "r²SCAN-D4": 0.54, "B2GP-PLYP-D3(BJ)": 0.42, "CCSD(T)": 0.47}, {"member": "Y(OEt)3 (X = OEt, ethoxo)", "ωB97M-V": 0.36, "PBE0-D3(BJ)": 0.55, "r²SCAN-D4": 0.59, "B2GP-PLYP-D3(BJ)": 0.46}, {"member": "Y(SH)3 (X = SH, sulfanyl)", "ωB97M-V": 1.25, "PBE0-D3(BJ)": 1.35, "r²SCAN-D4": 1.4, "B2GP-PLYP-D3(BJ)": 1.32, "CCSD(T)": 1.38}, {"member": "Y(SMe)3 (X = SMe, methanethiolato)", "ωB97M-V": 0.9, "PBE0-D3(BJ)": 0.97, "r²SCAN-D4": 1.02, "B2GP-PLYP-D3(BJ)": 0.98, "CCSD(T)": 1.07}, {"member": "Y(OAc)3 (X = OAc, acetato)", "note": "In ωB97M-V the anion lies above the neutral and a free electron, so it's at best metastable.", "ωB97M-V": -0.34, "PBE0-D3(BJ)": -0.21, "r²SCAN-D4": -0.11, "B2GP-PLYP-D3(BJ)": -0.23}, {"member": "Y(iPr-fmd)3 (X = iPr-fmd, N,N'-diisopropylformamidinato)", "note": "No form of Y(iPr-fmd)3⁻ was found that holds its electron and lies less than 1 eV above Y(iPr-fmd)3, in ωB97X-D3(BJ) and without zero-point energy."}], "agreement": {"margin": 0.05, "all methods": {"on_each_member's_sign": {"agree": 22, "disagree": 0}, "on_each_pair's_order": {"agree": 201, "disagree": 0, "too_close_to_tell": 30}}, "PBE0-D3(BJ) against ωB97M-V": {"on_each_member's_sign": {"agree": 22, "disagree": 0}, "on_each_pair's_order": {"agree": 205, "disagree": 0, "too_close_to_tell": 26}, "mean_difference": 0.129, "mean_absolute_difference_as_percent_of_the_mean_size": 18.1, "mean_absolute_difference_in_changes_between_members_as_percent_of_their_mean_size": 8.2}, "r²SCAN-D4 against ωB97M-V": {"on_each_member's_sign": {"agree": 22, "disagree": 0}, "on_each_pair's_order": {"agree": 207, "disagree": 0, "too_close_to_tell": 24}, "mean_difference": 0.183, "mean_absolute_difference_as_percent_of_the_mean_size": 25.8, "mean_absolute_difference_in_changes_between_members_as_percent_of_their_mean_size": 7.8}, "B2GP-PLYP-D3(BJ) against ωB97M-V": {"on_each_member's_sign": {"agree": 22, "disagree": 0}, "on_each_pair's_order": {"agree": 204, "disagree": 0, "too_close_to_tell": 27}, "mean_difference": 0.085, "mean_absolute_difference_as_percent_of_the_mean_size": 12.6, "mean_absolute_difference_in_changes_between_members_as_percent_of_their_mean_size": 7.8}, "CCSD(T) against ωB97M-V": {"on_each_member's_sign": {"agree": 15, "disagree": 0}, "on_each_pair's_order": {"agree": 98, "disagree": 0, "too_close_to_tell": 7}, "mean_difference": 0.147, "mean_absolute_difference_as_percent_of_the_mean_size": 16.2, "mean_absolute_difference_in_changes_between_members_as_percent_of_their_mean_size": 8.6}}}, {"quantity": "the peak of the total cross section for ionisation by electrons, in Å²", "methods_and_checks": ["The binary-encounter-Bethe (BEB) model, on PySCF's Hartree–Fock orbitals with its threshold moved to DFT's ionisation energy, or on G₀W₀'s levels from ωB97X-D3(BJ). Both have core potentials beyond Ne. On 1 measured peak cross section of a transition metal's compound, BEB on Hartree–Fock's levels is off by 0.30 Å² (2.0%), but that is too few to judge."], "members": [{"member": "YCp3 (X = Cp)", "BEB on Hartree–Fock's levels": 36.7, "BEB on G₀W₀'s levels": 41.9}, {"member": "Y(MeCp)3 (X = MeCp, methylcyclopentadienyl)", "BEB on Hartree–Fock's levels": 44.5, "BEB on G₀W₀'s levels": 51.1}, {"member": "Y(EtCp)3 (X = EtCp, ethylcyclopentadienyl)", "BEB on Hartree–Fock's levels": 52.0, "BEB on G₀W₀'s levels": 60.0}, {"member": "Y(allyl)3 (X = allyl, allyl)", "BEB on Hartree–Fock's levels": 26.9, "BEB on G₀W₀'s levels": 30.4}, {"member": "YH3 (X = H)", "BEB on Hartree–Fock's levels": 6.95, "BEB on G₀W₀'s levels": 7.14}, {"member": "YMe3 (X = Me)", "BEB on Hartree–Fock's levels": 15.2, "BEB on G₀W₀'s levels": 16.4}, {"member": "Y(vinyl)3 (X = vinyl, vinyl)", "note": "Y(vinyl)3 has 3 further Y–C contacts at a bonding distance (2.63, 2.64 Å) and 3 further Y–H contacts at a bonding distance (2.33, 2.35 Å).", "BEB on Hartree–Fock's levels": 19.2, "BEB on G₀W₀'s levels": 21.3}, {"member": "Y(SiH3)3 (X = SiH3, silyl)", "BEB on Hartree–Fock's levels": 19.5, "BEB on G₀W₀'s levels": 20.9}, {"member": "YF3 (X = F)", "BEB on Hartree–Fock's levels": 6.59, "BEB on G₀W₀'s levels": 7.66}, {"member": "YCl3 (X = Cl)", "BEB on Hartree–Fock's levels": 13.1, "BEB on G₀W₀'s levels": 14.6}, {"member": "YBr3 (X = Br)", "BEB on Hartree–Fock's levels": 15.6, "BEB on G₀W₀'s levels": 17.3}, {"member": "YI3 (X = I)", "BEB on Hartree–Fock's levels": 19.5, "BEB on G₀W₀'s levels": 21.2}, {"member": "Y(NCO)3 (X = NCO, isocyanato)", "BEB on Hartree–Fock's levels": 15.5, "BEB on G₀W₀'s levels": 18.0}, {"member": "Y(NH2)3 (X = NH2, amido)", "BEB on Hartree–Fock's levels": 12.6, "BEB on G₀W₀'s levels": 14.2}, {"member": "Y(NHMe)3 (X = NHMe, methylamido)", "BEB on Hartree–Fock's levels": 20.6, "BEB on G₀W₀'s levels": 23.4}, {"member": "Y(NMe2)3 (X = NMe2, dimethylamido)", "BEB on Hartree–Fock's levels": 28.2, "BEB on G₀W₀'s levels": 32.3}, {"member": "Y(OH)3 (X = OH, hydroxo)", "BEB on Hartree–Fock's levels": 9.85, "BEB on G₀W₀'s levels": 11.2}, {"member": "Y(OMe)3 (X = OMe, methoxo)", "BEB on Hartree–Fock's levels": 17.7, "BEB on G₀W₀'s levels": 20.0}, {"member": "Y(OEt)3 (X = OEt, ethoxo)", "BEB on Hartree–Fock's levels": 25.2, "BEB on G₀W₀'s levels": 28.5}, {"member": "Y(SH)3 (X = SH, sulfanyl)", "BEB on Hartree–Fock's levels": 16.2, "BEB on G₀W₀'s levels": 17.9}, {"member": "Y(SMe)3 (X = SMe, methanethiolato)", "BEB on Hartree–Fock's levels": 24.2, "BEB on G₀W₀'s levels": 27.2}, {"member": "Y(OAc)3 (X = OAc, acetato)", "BEB on Hartree–Fock's levels": 23.7, "BEB on G₀W₀'s levels": 27.1}, {"member": "Y(iPr-fmd)3 (X = iPr-fmd, N,N'-diisopropylformamidinato)", "BEB on Hartree–Fock's levels": 69.4}], "agreement": {"BEB on G₀W₀'s levels against BEB on Hartree–Fock's levels": {"on_each_member's_sign": {"agree": 22, "disagree": 0}, "on_each_pair's_order": {"agree": 225, "disagree": 5, "too_close_to_tell": 1}, "mean_difference": 2.74, "mean_absolute_difference_as_percent_of_the_mean_size": 12.8, "mean_absolute_difference_in_changes_between_members_as_percent_of_their_mean_size": 16.3}}}, {"quantity": "the mean static electronic polarisability, in Å³", "methods_and_checks": ["ωB97M-V without its VV10 term, in PySCF, with all electrons in x2c-TZVPPall and diffuse functions. The polarisability is the electronic part alone, from the dipole in small static fields. The check that follows covers only the members that are marked as within it. On 16 measured polarisabilities (of hydrides, halides, three metallocenes and OsO4), ωB97M-V is off by a mean of 0.31 Å³ (3.6%), which passes the limit of 6% that was set beforehand, as do its trends."], "members": [{"member": "YCp3 (X = Cp)", "ωB97M-V": 27.9}, {"member": "Y(MeCp)3 (X = MeCp, methylcyclopentadienyl)", "ωB97M-V": 33.3}, {"member": "Y(EtCp)3 (X = EtCp, ethylcyclopentadienyl)", "ωB97M-V": 38.9}, {"member": "Y(allyl)3 (X = allyl, allyl)", "ωB97M-V": 22.6}, {"member": "YH3 (X = H)", "ωB97M-V": 7.7}, {"member": "YMe3 (X = Me)", "ωB97M-V": 12.8}, {"member": "Y(vinyl)3 (X = vinyl, vinyl)", "note": "Y(vinyl)3 has 3 further Y–C contacts at a bonding distance (2.63, 2.64 Å) and 3 further Y–H contacts at a bonding distance (2.33, 2.35 Å).", "ωB97M-V": 16.6}, {"member": "Y(SiH3)3 (X = SiH3, silyl)", "ωB97M-V": 23.1}, {"member": "YF3 (X = F)", "ωB97M-V": 4.56}, {"member": "YCl3 (X = Cl)", "ωB97M-V": 11.7}, {"member": "YBr3 (X = Br)", "ωB97M-V": 15.4}, {"member": "YI3 (X = I)", "ωB97M-V": 21.9}, {"member": "Y(NCO)3 (X = NCO, isocyanato)", "ωB97M-V": 15.4}, {"member": "Y(NH2)3 (X = NH2, amido)", "ωB97M-V": 10.6}, {"member": "Y(NHMe)3 (X = NHMe, methylamido)", "ωB97M-V": 16.2}, {"member": "Y(NMe2)3 (X = NMe2, dimethylamido)", "ωB97M-V": 22.4}, {"member": "Y(OH)3 (X = OH, hydroxo)", "ωB97M-V": 7.29}, {"member": "Y(OMe)3 (X = OMe, methoxo)", "ωB97M-V": 13.6}, {"member": "Y(OEt)3 (X = OEt, ethoxo)", "ωB97M-V": 19.3}, {"member": "Y(SH)3 (X = SH, sulfanyl)", "ωB97M-V": 16.3}, {"member": "Y(SMe)3 (X = SMe, methanethiolato)", "ωB97M-V": 21.9}, {"member": "Y(OAc)3 (X = OAc, acetato)", "ωB97M-V": 17.6}, {"member": "Y(iPr-fmd)3 (X = iPr-fmd, N,N'-diisopropylformamidinato)", "ωB97M-V": 50.8}]}]}